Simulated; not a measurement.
{"material": "Fm-3m TaN(100) on Fm-3m ErAs(100)", "family": "joints between two conductors", "design": {"substrate": "ErAs", "film": "TaN Fm-3m", "fit": 1}, "method": "One abrupt interface between two stoichiometric slabs in vacuum, at 0 K, with the film strained to the substrate. Indices are on the axes of each space group's standard setting. Each crystal was relaxed beforehand in r²SCAN+rVV10 in VASP. The learned potential PET-MAD ranked its faces and endings, and with D3 chose the arrangement, and but for magnetic metals and some other magnets set the film's thinning and inner displacements and each slab's far face, which DFT holds as they are. r²SCAN+rVV10 in our DFT code (PAW, 480 eV, dipole correction) relaxed up to 6 Å on each side of the interface, and the same atoms of each slab alone, for up to three pairs of endings. The values are those of the pair with the highest work of separation less the cost of its two cuts, which is the potential's less what the bare slabs gain in DFT.", "check_against_measurements": {"summary": "The works were compared with published values for 30 pairs. The 6 pairs of solid elements, whose values rest on estimated surface energies, were 0.27 J/m² off (root mean square), but the 24 of a metal on a carbide, nitride or boride, mostly measured as liquid drops and then raised by 28% (the median by which the solid metals' calculated surface energies exceed their liquids' measured surface tensions), were 1.3 J/m² too high on average, and their differences hardly beat predicting none (1.15 against 1.26 J/m²). The work functions of 41 faces, nearly all of elements, were 0.31 eV off, and 0.11 eV too low on average. Works between other compounds, and the distance, are unchecked. About a fifth of the library was added after this comparison: most of its magnets, ordered alloys and semimetals, every crystal of over 24 atoms, and those with Pr, Nd or a noble gas.", "properties": {"work of separation": {"bar": "missed, with an error in a change of 1.18 J/m², against a bar of 0.45 and 1.44 for predicting no change", "least_change_taken_as_resolved": "1.45 J/m²"}, "contact potential": {"bar": "missed, with an error in a change of 0.41 eV, against a bar of 0.30 and 0.82 for predicting no change", "least_change_taken_as_resolved": "0.45 eV"}}}, "known_limit": "Where our DFT code holds a lanthanide's 4f shell in the core, it uses pslibrary's PAW files with an added f projector. That projector was set by agreement with VASP, so a repeat in VASP isn't wholly independent.", "warnings": ["The 4f electrons of Er are held in the core, as for a trivalent atom, by pslibrary's PAW files with an added f projector that was set by agreement with VASP.", "Nothing tests how far the two crystals would react in time, or whether this interface could be grown. Other faces, endings or oxygen contents can give very different values."], "caution": "Some of these results are doubtful; see the notes after them.", "substrate": {"formula": "ErAs", "space_group": "Fm-3m", "lattice_lengths_A": [5.739, 5.739, 5.739], "face": "(100)", "cells_in_the_ending": 1, "outer_planes_before_relaxing": "ErAs, ErAs at 2.9 Å", "on_the_relaxed_bare_face": "each element's outermost atom lies at a depth of 0.0 Å for As and 0.2 Å for Er", "bare_work_function_eV": 4.09}, "film": {"formula": "TaN", "space_group": "Fm-3m", "lattice_lengths_A": [4.389, 4.389, 4.389], "face": "(100)", "cells_in_the_ending": 1, "outer_planes_before_relaxing": "TaN, TaN at 2.2 Å", "on_the_relaxed_bare_face": "each element's outermost atom lies at a depth of 0.0 Å for N and 0.4 Å for Ta", "note": "The lattice lengths are the unstrained crystal's, and the bare levels the strained film's.", "bare_work_function_eV": 3.19}, "fit": "9 cells of TaN(100) on 5 of ErAs(100), with [01-1] along [01-3], in 82.3 Å² and 158 atoms; the film is strained by −2.5% and −2.5% in the plane and +1.5% along its normal", "values": {"work_of_separation_J_per_m2": 1.17, "shortest_distance_across_A": 2.48, "contact_potential_eV": -0.9}, "standard_errors": {}, "definitions": {"work_of_separation_J_per_m2": "The energy to part the interface into two relaxed slabs, with the film still strained.", "shortest_distance_across_A": "The shortest distance between an atom of the substrate and one of the film.", "contact_potential_eV": "The film's work function less the substrate's, on the bare faces that join."}, "search": ["the learned potential PET-MAD, with D3's dispersion, relaxed 32 placings, and has a work of separation of 0.95 J/m² for this one", "ErAs ends, before relaxing and in one cell of its face, in ErAs, ErAs at 2.9 Å", "TaN ends, before relaxing and in one cell of its face, in TaN, TaN at 2.2 Å", "the potential has no spin, and was given Y in place of Er"], "other_endings": [], "bonding": "shortest distance across 2.48 Å (N–Er, the film's atom first); contacts within 1.17 times their covalent radii and 0.7 Å of both atoms' shortest: N–Er 4.9 per nm² at 2.48–2.82 Å, Ta–As 6.1 per nm² at 2.85–3.36 Å, Ta–Er 4.9 per nm² at 3.31–3.46 Å", "structure": {"cell_A": [[4.058, 8.116, 0.0], [-8.116, 4.058, 0.0], [0.0, 0.0, 40.32]], "symbols": "Er As Er As Er As Er As Er As Er As Er As Er As Er As Er As Er As Er As Er As Er As Er As Er As Er As Er As Er As Er As Er As Er As Er As Er As Er As Ta N Ta N Ta N Ta N Ta N Ta N Ta N Ta N Ta N Ta N Ta N Ta N Ta N Ta N Ta N Ta N Ta N Ta N Ta N Ta N Ta N Ta N Ta N Ta N Ta N Ta N Ta N Ta N Ta N Ta N Ta N Ta N Ta N Ta N Ta N Ta N Ta N Ta N Ta N Ta N Ta N Ta N Ta N Ta N Ta N Ta N Ta N Ta N Ta N Ta N Ta N Ta N Ta N Ta N", "substrate_atoms": 50, "positions_from_the_learned_potential_A": [[-4.06, 4.06, 7.28], [-2.03, 6.09, 7.13], [-2.03, 6.09, 10.08], [-4.06, 4.06, 10.11], [-4.06, 4.06, 13.0], [-2.03, 6.09, 13.0], [-2.01, 6.09, 15.9], [-4.05, 4.07, 15.9], [-3.99, 4.01, 18.71], [-2.02, 6.11, 18.79], [-4.06, 8.12, 7.28], [-2.03, 10.15, 7.13], [-2.03, 10.15, 10.08], [-4.06, 8.12, 10.11], [-4.06, 8.12, 13.0], [-2.03, 10.14, 13.0], [-2.0, 10.14, 15.89], [-4.05, 8.12, 15.9], [-4.08, 8.07, 18.73], [-2.0, 10.2, 18.77], [-0.0, 0.0, 7.28], [-6.09, 6.09, 7.13], [-6.09, 6.09, 10.08], [-0.0, 0.0, 10.11], [0.0, 0.0, 13.0], [-6.09, 6.09, 13.0], [-6.09, 6.11, 15.91], [-4.06, 12.17, 15.88], [-8.09, 4.09, 18.64], [-6.12, 6.1, 18.87], [-0.0, 4.06, 7.28], [2.03, 6.09, 7.13], [2.03, 6.09, 10.08], [-0.0, 4.06, 10.11], [0.0, 4.06, 13.0], [2.03, 6.09, 13.0], [2.02, 6.06, 15.91], [-0.01, 4.05, 15.93], [0.07, 4.13, 18.82], [2.11, 6.06, 18.86], [-0.0, 8.12, 7.28], [-2.03, 2.03, 7.13], [-2.03, 2.03, 10.08], [-0.0, 8.12, 10.11], [0.0, 8.12, 13.0], [-2.03, 2.03, 13.0], [-2.04, 2.03, 15.91], [0.01, 8.11, 15.92], [-0.07, 8.13, 18.79], [-2.04, 1.98, 18.89], [1.91, 7.2, 32.81], [-0.12, 6.53, 33.19], [-0.1, 6.54, 30.87], [1.93, 7.22, 30.59], [1.91, 7.21, 28.32], [-0.12, 6.53, 28.62], [-0.11, 6.52, 26.34], [1.91, 7.2, 26.01], [1.89, 7.16, 23.79], [-0.13, 6.56, 24.06], [-0.12, 6.47, 21.8], [1.9, 7.29, 21.59], [-0.79, 1.79, 32.81], [1.24, 9.23, 33.19], [1.25, 9.24, 30.87], [-0.78, 1.81, 30.59], [-0.79, 1.8, 28.32], [1.23, 9.24, 28.62], [1.23, 9.23, 26.34], [-0.8, 1.8, 26.01], [-0.79, 1.83, 23.79], [1.26, 9.21, 24.06], [1.29, 9.34, 21.67], [-0.71, 1.76, 21.59], [0.56, 4.5, 32.81], [-1.47, 3.82, 33.19], [-1.45, 3.83, 30.87], [0.57, 4.51, 30.59], [0.56, 4.51, 28.32], [-1.47, 3.83, 28.62], [-1.46, 3.83, 26.35], [0.57, 4.49, 25.95], [0.59, 4.48, 23.69], [-1.5, 3.83, 24.07], [-1.54, 3.77, 21.8], [0.46, 4.44, 21.34], [-3.5, 9.91, 32.81], [-5.53, 9.23, 33.19], [-5.51, 9.24, 30.87], [-3.48, 9.92, 30.59], [-3.5, 9.92, 28.32], [2.59, 5.18, 28.62], [-5.53, 9.23, 26.34], [-3.51, 9.92, 26.02], [-3.42, 9.92, 23.75], [-5.48, 9.25, 24.06], [2.49, 5.24, 21.63], [-3.57, 9.88, 21.49], [-6.2, 4.5, 32.81], [-4.17, 11.94, 33.19], [-4.16, 11.95, 30.87], [-6.19, 4.51, 30.59], [-6.2, 4.51, 28.32], [3.94, 7.89, 28.62], [3.94, 7.88, 26.35], [-6.21, 4.5, 26.02], [-6.17, 4.43, 23.76], [3.92, 7.9, 24.09], [-4.16, 11.9, 21.88], [-6.23, 4.45, 21.49], [-4.85, 7.2, 32.81], [-6.88, 6.53, 33.19], [-6.86, 6.54, 30.87], [-4.84, 7.22, 30.59], [-4.85, 7.21, 28.32], [1.23, 2.48, 28.62], [-6.88, 6.53, 26.33], [-4.85, 7.2, 25.98], [-4.9, 7.23, 23.74], [-6.88, 6.48, 24.07], [-6.8, 6.49, 21.65], [-4.77, 7.28, 21.46], [-0.79, 8.55, 32.81], [-2.82, 7.88, 33.19], [-2.81, 7.89, 30.87], [-0.78, 8.57, 30.59], [-0.79, 8.56, 28.32], [-2.82, 7.89, 28.62], [-2.83, 7.89, 26.34], [-0.79, 8.54, 25.99], [-0.8, 8.64, 23.69], [-2.84, 7.86, 24.07], [-2.75, 7.88, 21.82], [-0.72, 8.49, 21.36], [-3.5, 3.14, 32.81], [-1.47, 10.58, 33.19], [-1.45, 10.6, 30.87], [-3.48, 3.16, 30.59], [-3.5, 3.15, 28.32], [-1.47, 10.59, 28.62], [-1.46, 10.58, 26.37], [-3.48, 3.15, 25.99], [-3.57, 3.11, 23.71], [-1.47, 10.58, 24.29], [-1.53, 10.53, 21.43], [-3.57, 3.24, 21.37], [-2.15, 5.85, 32.81], [-4.17, 5.17, 33.19], [-4.16, 5.19, 30.87], [-2.13, 5.86, 30.59], [-2.15, 5.86, 28.32], [-4.18, 5.18, 28.62], [-4.18, 5.17, 26.34], [-2.15, 5.86, 26.05], [-2.12, 5.85, 23.86], [-4.16, 5.19, 24.08], [-4.23, 5.23, 21.83], [-2.17, 5.83, 21.72]], "relaxed_positions_A": [[-4.06, 4.06, 7.28], [-2.03, 6.09, 7.13], [-2.03, 6.09, 10.08], [-4.06, 4.06, 10.11], [-4.06, 4.06, 13.0], [-2.03, 6.09, 13.0], [-2.02, 6.09, 15.83], [-4.06, 4.06, 15.87], [-4.01, 3.97, 18.66], [-2.04, 6.09, 18.73], [-4.06, 8.12, 7.28], [-2.03, 10.15, 7.13], [-2.03, 10.15, 10.08], [-4.06, 8.12, 10.11], [-4.06, 8.12, 13.0], [-2.03, 10.14, 13.0], [-2.01, 10.13, 15.84], [-4.06, 8.11, 15.87], [-4.12, 8.04, 18.66], [-2.04, 10.2, 18.77], [-0.0, 0.0, 7.28], [-6.09, 6.09, 7.13], [-6.09, 6.09, 10.08], [-0.0, 0.0, 10.11], [0.0, 0.0, 13.0], [-6.09, 6.09, 13.0], [-6.09, 6.1, 15.84], [-4.07, 12.16, 15.82], [-8.11, 4.07, 18.5], [-6.13, 6.04, 18.79], [-0.0, 4.06, 7.28], [2.03, 6.09, 7.13], [2.03, 6.09, 10.08], [-0.0, 4.06, 10.11], [0.0, 4.06, 13.0], [2.03, 6.09, 13.0], [2.01, 6.06, 15.84], [-0.01, 4.05, 15.88], [0.07, 4.12, 18.71], [2.1, 6.07, 18.79], [-0.0, 8.12, 7.28], [-2.03, 2.03, 7.13], [-2.03, 2.03, 10.08], [-0.0, 8.12, 10.11], [0.0, 8.12, 13.0], [-2.03, 2.03, 13.0], [-2.05, 2.03, 15.84], [0.01, 8.11, 15.89], [-0.1, 8.15, 18.72], [-2.03, 1.98, 18.84], [1.83, 7.3, 32.72], [-0.2, 6.63, 33.1], [-0.18, 6.64, 30.78], [1.84, 7.32, 30.51], [1.83, 7.31, 28.23], [-0.2, 6.63, 28.53], [-0.1, 6.46, 26.26], [1.93, 7.15, 25.96], [1.91, 7.18, 23.69], [-0.12, 6.51, 23.91], [-0.11, 6.39, 21.66], [1.92, 7.2, 21.52], [-0.88, 1.89, 32.72], [1.15, 9.33, 33.1], [1.17, 9.34, 30.78], [-0.86, 1.91, 30.51], [-0.88, 1.9, 28.23], [1.15, 9.34, 28.53], [1.19, 9.18, 26.27], [-0.81, 1.75, 25.96], [-0.8, 1.78, 23.67], [1.23, 9.18, 23.95], [1.28, 9.25, 21.6], [-0.73, 1.7, 21.51], [0.48, 4.6, 32.72], [-1.55, 3.92, 33.1], [-1.54, 3.93, 30.78], [0.49, 4.61, 30.51], [0.48, 4.61, 28.23], [-1.55, 3.93, 28.53], [-1.42, 3.8, 26.26], [0.56, 4.46, 25.73], [0.58, 4.47, 23.56], [-1.46, 3.79, 23.93], [-1.54, 3.73, 21.67], [0.48, 4.4, 21.14], [-3.58, 10.01, 32.72], [-5.61, 9.33, 33.1], [-5.59, 9.34, 30.78], [-3.57, 10.02, 30.51], [-3.58, 10.02, 28.23], [2.5, 5.28, 28.53], [-5.56, 9.15, 26.26], [-3.51, 9.87, 25.95], [-3.51, 9.88, 23.67], [-5.51, 9.19, 23.92], [2.53, 5.15, 21.56], [-3.52, 9.83, 21.46], [-6.29, 4.6, 32.72], [-4.26, 12.04, 33.1], [-4.24, 12.05, 30.78], [-6.27, 4.61, 30.51], [-6.29, 4.61, 28.23], [3.86, 7.99, 28.53], [3.97, 7.85, 26.3], [-6.2, 4.44, 25.96], [-6.2, 4.45, 23.67], [3.93, 7.88, 24.0], [-4.14, 11.83, 21.82], [-6.21, 4.43, 21.48], [-4.93, 7.3, 32.72], [-6.96, 6.63, 33.1], [-6.95, 6.64, 30.78], [-4.92, 7.32, 30.51], [-4.93, 7.31, 28.23], [1.15, 2.58, 28.53], [-6.87, 6.52, 26.25], [-4.83, 7.15, 25.85], [-4.87, 7.15, 23.59], [-6.89, 6.48, 23.94], [-6.84, 6.48, 21.56], [-4.76, 7.26, 21.29], [-0.88, 8.65, 32.72], [-2.9, 7.98, 33.1], [-2.89, 7.99, 30.78], [-0.86, 8.67, 30.51], [-0.88, 8.66, 28.23], [-2.91, 7.99, 28.53], [-2.81, 7.86, 26.27], [-0.8, 8.48, 25.8], [-0.8, 8.54, 23.57], [-2.85, 7.85, 23.91], [-2.68, 7.85, 21.67], [-0.69, 8.45, 21.21], [-3.58, 3.24, 32.72], [-1.55, 10.68, 33.1], [-1.54, 10.7, 30.78], [-3.57, 3.26, 30.51], [-3.58, 3.25, 28.23], [-1.55, 10.69, 28.53], [-1.43, 10.5, 26.26], [-3.47, 3.11, 25.89], [-3.5, 3.09, 23.59], [-1.47, 10.55, 23.97], [-1.47, 10.51, 21.54], [-3.56, 3.2, 21.31], [-2.23, 5.95, 32.72], [-4.26, 5.27, 33.1], [-4.24, 5.29, 30.78], [-2.21, 5.96, 30.51], [-2.23, 5.96, 28.23], [-4.26, 5.28, 28.53], [-4.19, 5.11, 26.28], [-2.16, 5.81, 25.96], [-2.15, 5.81, 23.68], [-4.17, 5.11, 23.94], [-4.22, 5.27, 21.69], [-2.16, 5.78, 21.5]], "largest_force_eV_per_A": 0.043}, "notes_on_the_results": {"warnings": ["ErAs has few states at its Fermi level, which its faces, strain or doping can therefore move, and it's calculated without spin–orbit coupling."]}, "run_times": ["structure search with the learned potential PET-MAD and D3 (158 atoms): 193 s on 16 vCPUs (AMD EPYC).", "r²SCAN+rVV10 relaxation of a slab in our DFT code, 5 runs (50 to 158 atoms): 137 to 1,112 s each on 16 vCPUs (Intel Xeon).", "r²SCAN+rVV10 single point of a slab in our DFT code (158 atoms): 542 s on 60 vCPUs (Intel Xeon).", "r²SCAN+rVV10 single point of a slab in our DFT code, 2 runs (50 to 108 atoms): 613 to 658 s each on 16 vCPUs (Intel Xeon)."]}